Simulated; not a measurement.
{"series": "W(CH3)5*, on the clean faces of conductors", "what_changes": "the face", "about": "These values are gathered from the members' own records, and the series may have further members that aren't given here. A pair of members is compared in the methods that have both. The methods disagree on it if two put it in opposite orders, each by more than any stated margin, and it's otherwise too close to tell if one is within that margin. Signs are counted likewise. A percentage is null where the mean size is within the margin. Agreement between methods doesn't show that they're right.", "quantities": [{"quantity": "the energy of W(solid) + 5 CH4(g) → W(CH3)5* + 2.5 H2(g), in eV", "methods_and_checks": ["Plane-wave PAW DFT. rev-vdW-DF2 made the structures and vibrations, from starts that learned potentials proposed, and r²SCAN+rVV10, optB88-vdW and RPBE are single points on those structures. optB88-vdW is close kin to rev-vdW-DF2, so their agreement shows little, and RPBE has no dispersion, so it binds large fragments too weakly. A star marks what is adsorbed. Each fragment is alone in its cell on a clean face, where a film that grows is crowded and rough. Energies are electronic, with no zero-point energy unless they say so. Against 9 binding energies of H, O and small molecules on Ru, Rh and Ir, derived from measurements, the mean absolute error was 0.33 eV (29% of the mean size) in rev-vdW-DF2, 0.49 (43%) in r²SCAN+rVV10, 0.33 (29%) in optB88-vdW and 0.29 (25%) in RPBE. In rev-vdW-DF2, all of them were too strong. RPBE's error is mostly that of NH₃ and two alkanes, which it binds too weakly or not at all. In rev-vdW-DF2, 7 differences between them of over 0.2 eV (0.61 on average) were 25% off, and 100% had the right sign. So rev-vdW-DF2 missed our pass mark (0.2 eV and 25%, with differences under 50% off and 85% right in sign). Trends between faces are barely tested. No measured case had a halogen, a precursor or a large ligand, or was on Mo or a compound. In all 26 whole reactions that were checked against tabulated enthalpies (of metal halides, carbonyls and RuO₄), all four methods put the way from the gaseous precursor to the film too far uphill, by a mean 1.6 to 1.9 eV a molecule (47% to 57% of the mean size). Their spread doesn't show this error, and how it's shared among the steps is unknown."], "members": [{"member": "W(110)", "note": "In DFT 1 of its 5 starts didn't stay whole, and the lowest of those became W(CH3)4* + CH3*, so this minimum may be a high and short-lived one, whose energy is no guide to how strongly the face binds it.", "rev-vdW-DF2": 2.39, "r²SCAN+rVV10": 2.15, "optB88-vdW": 2.51, "RPBE": 4.77}, {"member": "tetragonal WSi₂(112)", "rev-vdW-DF2": 5.05, "r²SCAN+rVV10": 5.17, "optB88-vdW": 4.96, "RPBE": 7.04}], "agreement": {"margin": 0.05, "all methods but RPBE": {"on_each_member's_sign": {"agree": 2, "disagree": 0}, "on_each_pair's_order": {"agree": 1, "disagree": 0}}, "all methods": {"on_each_member's_sign": {"agree": 2, "disagree": 0}, "on_each_pair's_order": {"agree": 1, "disagree": 0}}, "r²SCAN+rVV10 against rev-vdW-DF2": {"on_each_member's_sign": {"agree": 2, "disagree": 0}, "on_each_pair's_order": {"agree": 1, "disagree": 0}, "mean_difference": -0.06, "mean_absolute_difference_as_percent_of_the_mean_size": 4.8, "mean_absolute_difference_in_changes_between_members_as_percent_of_their_mean_size": 13.5}, "optB88-vdW against rev-vdW-DF2": {"on_each_member's_sign": {"agree": 2, "disagree": 0}, "on_each_pair's_order": {"agree": 1, "disagree": 0}, "mean_difference": 0.015, "mean_absolute_difference_as_percent_of_the_mean_size": 2.8, "mean_absolute_difference_in_changes_between_members_as_percent_of_their_mean_size": 7.9}, "RPBE against rev-vdW-DF2": {"on_each_member's_sign": {"agree": 2, "disagree": 0}, "on_each_pair's_order": {"agree": 1, "disagree": 0}, "mean_difference": 2.18, "mean_absolute_difference_as_percent_of_the_mean_size": 58.7, "mean_absolute_difference_in_changes_between_members_as_percent_of_their_mean_size": 14.7}}}]}